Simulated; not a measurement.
{"material": "amorphous Hf₆₇Zr₂₅Zn₈ oxide", "family": "optical oxide films and glasses", "design": {"base": "Hf", "second": "Zn", "second_percent": 8, "third": "Zr", "third_percent": 25, "fourth": null, "fourth_percent": 0}, "nominal_atomic_percent": {"Hf": 22.95, "O": 65.75, "Zn": 2.74, "Zr": 8.56}, "method": "One cell of this glass, which learned potentials quenched from the melt and DFT then relaxed. One cell's values scatter about the glass's. Springs kept the hot anions from pairing. So fast a quench leaves more disorder than a real glass has, and the composition may really crystallise or unmix. VASP then calculated the cells in r²SCAN+rVV10 at one k-point, without spin. A learned potential proposes how the ions follow a strain or a field, and directions in which it slides are pinned. That can leave one cell's modulus a fifth too high. The moduli are Voigt's averages, an upper bound. Neighbours are counted within 1.32 times the cation's usual distance to its three nearest anions, and their means are over the cations. The mean bond length averages each kind of bond's median. The formation energy is from the elements' crystals and molecules, with no correction. The electrons' responses are plain r²SCAN's. The spectrum is of independent electrons on a finer mesh, with the empty bands raised by HSE06's shift. Tauc's line is fitted where α is 30,000 to 200,000 per cm, and no gap is given where it ends well below the cells' lowest transitions. The index is at 633 nm, from ε∞ in a finite field, with that spectrum's dispersion.", "check_against_measurements": {"summary": "Against measurements on dense films and bulk glasses of oxides and oxynitrides, this method's mean error, and its root-mean-square error in a change, were: density 1% low and 5% (45 cases); Young's modulus 18% low and 21% (29 cases); index 1% high and 3% (34 cases); dielectric constant κ 3% low and 37% (76 cases); Tauc gap 13% low and 23% (31 cases, and 1 with no value). Over amorphous materials of all sorts, they were 1% high and 2% for 50 bond lengths, and 1% high and 13% for 53 coordination numbers. No formation energy or thermal conductivity was compared.", "properties": {"density": {"bar": "met", "least_change_taken_as_resolved": "12%"}, "Young's modulus": {"bar": "missed, with an error in a change of 21% (23% among films), against a bar of 11% and 64% for predicting no change", "least_change_taken_as_resolved": "26%"}, "refractive index": {"bar": "missed, with an error in a change of 4.1% among films, against a bar of 3.5% and 19% for predicting no change", "least_change_taken_as_resolved": "7%"}, "dielectric constant κ": {"bar": "missed, with an error in a change of 37% (45% among films), against a bar of 15% and 90% for predicting no change", "least_change_taken_as_resolved": "57%"}, "Tauc gap": {"bar": "missed, with an error in a change of 23%, against a bar of 9% and 39% for predicting no change", "least_change_taken_as_resolved": "26%"}, "mean bond length": {"bar": "missed, with an error in a change of 2.7% among films, against a bar of 2% and 22% for predicting no change", "least_change_taken_as_resolved": "4%"}, "mean coordination number": {"bar": "missed, with an error in a change of 13% (15% among films), against a bar of 10% and 69% for predicting no change", "least_change_taken_as_resolved": "17%"}}}, "atoms_in_the_cell": {"Hf": 23, "O": 65, "Zn": 3, "Zr": 8}, "density_g_per_cm3": 8.137, "youngs_modulus_gpa": 132.686, "mean_coordination": 6.059, "mean_bond_length_angstrom": 2.106, "formation_energy_ev_per_atom": -3.571, "bulk_modulus_gpa": 128.718, "shear_modulus_gpa": 49.95, "failures": [], "structure_from_the_learned_potential": {"cubic_cell_side_angstrom": 10.759, "positions_angstrom": {"Hf": [[7.369, 0.471, 9.673], [0.053, 8.151, 3.416], [2.951, 9.321, 10.11], [6.5, 7.901, 5.748], [9.572, 5.171, 9.101], [9.7, 6.326, 6.129], [6.965, 7.956, 9.712], [4.366, 10.725, 5.427], [7.197, 1.1, 3.962], [3.672, 4.929, 5.902], [4.665, 3.19, 3.16], [9.808, 0.572, 1.538], [1.878, 6.242, 0.862], [1.65, 2.613, 1.246], [1.298, 4.766, 3.65], [5.735, 9.191, 1.868], [10.436, 8.68, 9.991], [3.693, 1.705, 8.657], [2.765, 10.672, 2.646], [6.104, 3.889, 8.934], [1.453, 8.715, 6.742], [6.945, 4.395, 6.0], [7.464, 3.314, 1.022]], "O": [[10.717, 3.49, 8.557], [8.959, 1.64, 2.995], [5.694, 3.907, 0.259], [10.522, 8.669, 8.011], [2.135, 2.623, 9.993], [8.402, 5.365, 7.364], [0.395, 7.661, 5.334], [8.541, 8.144, 6.121], [1.989, 8.808, 3.175], [5.891, 1.737, 9.259], [0.142, 5.962, 7.668], [2.794, 3.492, 4.441], [5.519, 5.066, 2.499], [7.562, 6.078, 4.957], [9.18, 0.933, 8.346], [7.911, 9.498, 8.623], [0.398, 3.244, 2.725], [3.981, 10.653, 9.233], [7.242, 3.023, 7.439], [2.513, 4.47, 1.818], [5.451, 5.091, 7.269], [7.912, 3.021, 4.896], [10.345, 5.02, 4.752], [0.317, 10.289, 6.189], [4.697, 6.912, 5.699], [10.573, 2.066, 0.31], [2.7, 8.335, 8.333], [10.199, 10.027, 3.16], [1.134, 0.639, 1.769], [4.429, 9.727, 3.511], [8.455, 0.434, 5.557], [1.757, 1.302, 7.819], [4.636, 7.961, 10.114], [6.572, 7.301, 1.108], [6.12, 7.852, 7.782], [8.083, 4.065, 9.933], [3.128, 9.037, 5.688], [1.021, 10.336, 9.785], [3.252, 5.751, 10.126], [0.605, 5.331, 10.297], [8.918, 7.128, 9.838], [10.638, 2.214, 5.548], [1.299, 8.074, 0.236], [6.031, 5.99, 9.586], [8.986, 7.486, 2.952], [5.256, 4.071, 4.928], [6.126, 9.835, 5.708], [9.308, 9.863, 0.281], [0.734, 6.398, 2.522], [2.199, 3.76, 6.829], [3.976, 1.444, 6.708], [3.654, 7.039, 1.881], [2.852, 5.953, 7.494], [5.225, 1.46, 4.343], [3.39, 1.904, 2.1], [4.073, 3.68, 8.755], [2.635, 6.074, 4.547], [6.532, 9.724, 10.745], [5.932, 7.775, 3.586], [3.871, 9.904, 1.112], [7.037, 10.349, 2.692], [8.079, 1.46, 0.456], [2.523, 0.662, 4.531], [8.369, 4.623, 2.229], [6.415, 2.44, 2.498]], "Zn": [[10.26, 0.559, 4.573], [9.379, 3.521, 3.664], [8.882, 2.217, 6.617]], "Zr": [[7.424, 6.342, 2.876], [3.725, 7.722, 3.952], [1.932, 4.552, 8.726], [4.396, 6.889, 8.352], [4.979, 5.887, 0.684], [0.261, 1.537, 9.169], [9.131, 9.887, 7.0], [1.828, 2.003, 5.901]]}}, "structure_relaxed_by_dft": {"cubic_cell_side_angstrom": 10.741, "positions_angstrom": {"Hf": [[7.34, 0.459, 9.648], [0.063, 8.139, 3.408], [2.956, 9.306, 10.09], [6.499, 7.894, 5.729], [9.548, 5.154, 9.092], [9.682, 6.326, 6.127], [6.959, 7.937, 9.698], [4.355, 10.714, 5.414], [7.175, 1.106, 3.964], [3.67, 4.911, 5.899], [4.649, 3.19, 3.149], [9.769, 0.56, 1.529], [1.87, 6.226, 0.866], [1.639, 2.602, 1.243], [1.296, 4.756, 3.65], [5.725, 9.18, 1.863], [10.423, 8.658, 9.965], [3.67, 1.719, 8.646], [2.756, 10.658, 2.633], [6.094, 3.883, 8.926], [1.455, 8.688, 6.732], [6.931, 4.39, 5.988], [7.461, 3.291, 1.03]], "O": [[10.681, 3.482, 8.536], [8.93, 1.65, 2.972], [5.686, 3.899, 0.27], [10.508, 8.641, 7.984], [2.117, 2.606, 9.965], [8.385, 5.357, 7.354], [0.402, 7.641, 5.325], [8.535, 8.141, 6.105], [1.987, 8.791, 3.161], [5.871, 1.744, 9.242], [0.152, 5.958, 7.671], [2.785, 3.475, 4.449], [5.513, 5.067, 2.497], [7.548, 6.076, 4.956], [9.157, 0.925, 8.341], [7.904, 9.471, 8.611], [0.411, 3.215, 2.738], [3.98, 10.642, 9.207], [7.236, 3.018, 7.434], [2.514, 4.456, 1.828], [5.439, 5.076, 7.254], [7.877, 3.018, 4.877], [10.332, 5.013, 4.762], [0.326, 10.266, 6.165], [4.69, 6.912, 5.711], [10.541, 2.072, 0.317], [2.718, 8.324, 8.313], [10.166, 10.006, 3.149], [1.12, 0.622, 1.748], [4.426, 9.721, 3.502], [8.446, 0.442, 5.545], [1.743, 1.289, 7.799], [4.644, 7.944, 10.094], [6.565, 7.287, 1.108], [6.131, 7.84, 7.762], [8.063, 4.055, 9.926], [3.122, 9.025, 5.67], [1.023, 10.308, 9.754], [3.235, 5.744, 10.112], [0.588, 5.315, 10.3], [8.91, 7.107, 9.82], [10.609, 2.22, 5.54], [1.303, 8.054, 0.229], [6.031, 5.976, 9.563], [8.979, 7.455, 2.956], [5.245, 4.078, 4.905], [6.123, 9.832, 5.689], [9.286, 9.822, 0.28], [0.727, 6.378, 2.524], [2.207, 3.743, 6.841], [3.959, 1.451, 6.692], [3.645, 7.03, 1.875], [2.833, 5.961, 7.466], [5.209, 1.471, 4.338], [3.378, 1.894, 2.094], [4.06, 3.69, 8.753], [2.642, 6.051, 4.535], [6.513, 9.703, 10.723], [5.921, 7.772, 3.589], [3.872, 9.892, 1.102], [7.038, 10.336, 2.679], [8.059, 1.439, 0.445], [2.519, 0.656, 4.517], [8.358, 4.607, 2.234], [6.389, 2.435, 2.49]], "Zn": [[10.249, 0.563, 4.557], [9.378, 3.513, 3.674], [8.878, 2.234, 6.625]], "Zr": [[7.408, 6.319, 2.868], [3.724, 7.709, 3.948], [1.921, 4.578, 8.708], [4.401, 6.885, 8.317], [4.97, 5.879, 0.673], [0.256, 1.536, 9.155], [9.121, 9.883, 6.99], [1.825, 1.996, 5.886]]}}, "run_times": ["melt and quench on the learned potential PET-MAD-S 1.6, 6 runs (99 to 102 atoms): 4,271 to 7,307 s each on 4 vCPUs (AMD EPYC, Intel Xeon).", "r²SCAN+rVV10 relaxation in VASP, 6 runs (99 to 102 atoms): 439 to 1,579 s each on 16 vCPUs (AMD EPYC, Intel Xeon).", "r²SCAN response to a field in VASP, 4 runs (99 to 102 atoms): 1,212 to 2,510 s each on 16 vCPUs (AMD EPYC, Intel Xeon).", "r²SCAN+rVV10 force constants in VASP, 4 runs (99 to 102 atoms): 917 to 1,096 s each on 16 vCPUs (AMD EPYC, Intel Xeon).", "r²SCAN+rVV10 elastic constants in VASP, 6 runs (99 to 102 atoms): 1,376 to 2,802 s each on 16 vCPUs (AMD EPYC, Intel Xeon).", "HSE06 levels in VASP, 4 runs (99 to 102 atoms): 227 to 376 s each on 16 vCPUs (AMD EPYC).", "r²SCAN optical spectrum in VASP, 4 runs (99 to 102 atoms): 839 to 1,146 s each on 16 vCPUs (AMD EPYC)."]}